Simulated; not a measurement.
{"molecule": "SH", "what": "The cross section and rate for the ionisation of sulfanyl radical by electrons, with its polarisability, in the gas", "formula": "HS", "about": "Each species is calculated as one molecule in vacuum, in its lowest form found. Molecules are chosen to fill series, and some have never been made.", "series": ["The ions of MH, in the gas", "The ions of SX, in the gas", "The ions of SOₙH, in the gas"], "method": {"structure": "The lowest form found of the neutral, a doublet, from starts that the learned potential OrbMol-v2 proposed. It was relaxed in ωB97X-D3(BJ), in PySCF.", "cross_section": "The binary-encounter-Bethe (BEB) model of Kim and Rudd (Phys. Rev. A 50, 3954), a formula with no fitted constant, on the binding and kinetic energies of Hartree–Fock orbitals from PySCF 2.15.1. Those are in def2-TZVP. The level with the largest share (95%) of the orbital that ωB97X-D3(BJ)'s ion lacks is moved to ωB97M-V's vertical ionisation energy, as is any that lies above that, and the others keep Hartree–Fock's energies, which are often too deep. The rates depend strongly on those levels, so they're rougher than the peak. It's the total over all the ions that a collision gives, but leaves out excitation followed by autoionisation. Orbitals of like energies are listed together. Atoms beyond Ne have that basis uncontracted, and SBKJC core potentials, after Huo and Kim (Chem. Phys. Lett. 319, 576). Ionisation from those cores is left out.", "on_G₀W₀'s_levels": "The same sum, on ωB97X-D3(BJ)'s orbitals in that basis, with their binding energies from PySCF's G₀W₀ (density-fitted, by analytic continuation), and with no level moved. Each estimates a band of the photoelectron spectrum, without spin–orbit coupling, though beyond about 20 eV a real band often breaks up into satellites. Levels that DFT puts deeper than 40 eV only keep DFT's energies, and are marked so. A level's make-up is Löwdin's, in the free atoms' orbitals. Each spin has levels of its own, which only roughly stand for the ion's multiplets.", "dipole_and_polarisability": "ωB97M-V without its VV10 term, in PySCF, with all electrons in x2c-TZVPPall and diffuse functions. The polarisability is the electronic part alone, from the dipole in small static fields."}, "checks_against_measurements": ["On 13 measured peak cross sections of main-group molecules (etchants, CO2 and halides of Si, Ga, Ge and Sn), BEB on Hartree–Fock's levels is off by a mean of 1.54 Å² (20.6%), and it misses the limits that were set beforehand (20% in values, 50% in their differences, and 85% of those with the right sign). Its mean signed error is -9.8%, and its largest is 3.71 Å². Its differences between related molecules are 38% off, and 10 of the 11 that are clearly not zero have the right sign. On those 13, BEB on G₀W₀'s levels is off by 22.7%, and misses the limits too. On 7 more (alcohols, oxides of nitrogen and C2H2), which are too few to judge, the two are off by 12.5% and 20.6%, or 16.1% and 19.5% with a rough value for SiMe4.", "The rates, and the cross sections away from the peak, aren't checked.", "On 240 measured photoelectron bands up to 20 eV, of 50 small closed-shell molecules with no metal (matched in order), G₀W₀ is off by a mean of 0.24 eV (1.6%) and at most 1.0 eV, which passes the limit of 3% that was set beforehand. On 58 measured first bands of closed shells, many with heavy atoms, G₀W₀ is off by a mean of 0.15 eV (1.3%) and at most 0.5 eV, which passes the limit of 3% that was set beforehand. Radicals' aren't checked.", "On 16 measured polarisabilities (of hydrides, halides, three metallocenes and OsO4), ωB97M-V is off by a mean of 0.31 Å³ (3.6%), which passes the limit of 6% that was set beforehand, as do its trends. It had no case like this one, so this counts as unchecked."], "vertical_ionisation_energy_eV": {"ωB97M-V": 10.4, "PBE0-D3(BJ)": 10.37, "r²SCAN-D4": 10.39, "B2GP-PLYP-D3(BJ)": 10.3, "CCSD(T)": 10.36}, "Hartree–Fock_orbitals_[binding_eV,kinetic_eV,electrons]": [[10.3, 18.0, 1, "moved to the ionisation energy"], [10.9, 18.4, 1], [12.8, 19.3, 1], [14.5, 18.4, 1], [15.0, 18.9, 1], [24.3, 12.6, 1], [26.9, 12.3, 1]], "BEB_cross_section_Å²": {"12 eV": 0.214, "15 eV": 0.777, "20 eV": 1.84, "30 eV": 3.11, "50 eV": 3.98, "70 eV": 4.03, "100 eV": 3.77, "200 eV": 2.81, "500 eV": 1.57, "1000 eV": 0.929}, "its_peak": {"eV": 62, "Å²": 4.05}, "BEB_rate_coefficient_for_Maxwellian_electrons_m³_per_s": {"kT = 2 eV": {"value": 1.2e-16, "with_the_methods'_highest_and_lowest_ionisation_energies": [1.2e-16, 1.2e-16]}, "kT = 3 eV": {"value": 1e-15, "with_the_methods'_highest_and_lowest_ionisation_energies": [1e-15, 1e-15]}, "kT = 5 eV": {"value": 6.5e-15, "with_the_methods'_highest_and_lowest_ionisation_energies": [6.5e-15, 6.5e-15]}, "kT = 10 eV": {"value": 3.2e-14, "with_the_methods'_highest_and_lowest_ionisation_energies": [3.2e-14, 3.2e-14]}}, "on_G₀W₀'s_levels": {"G₀W₀_levels_[binding_eV,kinetic_eV,electrons,make-up]": [[10.3, 18.2, 1, "100% S 3p"], [10.8, 18.6, 1, "100% S 3p"], [12.2, 19.3, 1, "100% S 3p"], [14.3, 18.6, 1, "60% S 3p, 23% H 1s"], [14.8, 18.9, 1, "60% S 3p, 24% H 1s"], [22.3, 12.5, 1, "75% S 3s, 22% H 1s"], [23.2, 12.5, 1, "79% S 3s"]], "BEB_cross_section_Å²": {"12 eV": 0.224, "15 eV": 0.851, "20 eV": 1.94, "30 eV": 3.3, "50 eV": 4.2, "70 eV": 4.24, "100 eV": 3.95, "200 eV": 2.93, "500 eV": 1.63, "1000 eV": 0.965}, "its_peak": {"eV": 61, "Å²": 4.27}, "BEB_rate_coefficient_for_Maxwellian_electrons_m³_per_s": {"kT = 2 eV": 1.3e-16, "kT = 3 eV": 1.1e-15, "kT = 5 eV": 6.9e-15, "kT = 10 eV": 3.4e-14}, "agreement": "Its first level, at 10.33 eV, is within 1% of ωB97M-V's vertical ionisation energy without its spin–orbit shift. Its peak is 5% above that on Hartree–Fock's levels, and its rate at kT = 3 eV is 8% above theirs."}, "in_ωB97M-V": {"dipole_moment_D": 0.75, "mean_polarisability_Å³": 3.38}, "atoms_in_ωB97X-D3(BJ)_Å": "S 0.000 0.000 0.000; H -0.105 -1.235 0.516", "run_times": ["ωB97X-D3(BJ) relaxations of a neutral species, with its vibrations, and its single points in four functionals and with spin–orbit coupling, and its ions at that structure, its Hartree–Fock orbitals and its dipole in small fields, in PySCF (2 atoms): 40 s on 4 vCPUs (AMD EPYC).", "ωB97X-D3(BJ) single points of a neutral and its cation, with the neutral's Hartree–Fock orbitals and G0W0 levels, in PySCF (2 atoms): 8 s on 4 vCPUs (AMD EPYC)."]}